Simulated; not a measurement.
{"property": "how strain changes a hop's barrier", "host": "bcc Nb", "formula": "Nb", "defect": "W on a site of Nb paired with a vacancy of Nb", "symbol": "W_Nb–v_Nb", "method": "Plane-wave PAW DFT, in a supercell of 128 sites with 4×4×4 k-points, Methfessel–Paxton smearing of 0.2 eV and the defect's own symmetry, at 0 K and without vibrations, dispersion or spin–orbit coupling. The starts are the lowest form and the highest saddle of the lowest path for long-range travel that a search with elastic bands had found in r²SCAN, without strain and with an older build. That path keeps the vacancy within 4.7 Å of the guest. PBEsol relaxed the atoms to 0.005 eV/Å without strain, and to 0.01 at each strain of the series. The saddle, to twice those forces, came from a minimum-mode search on 2×2×2 k-points that tested its curvature and order once but not its ends, and was mostly followed by relaxations across that mode and our own Newton steps along it. r²SCAN and RPBE each moved the atoms again, without strain. Each method has its own lattice and elastic constants, and its cutoff's middle is 390 eV in PBEsol, 450 eV in r²SCAN and 390 eV in RPBE. Each relaxed cell was searched for lower electronic states of that symmetry. A strained one starts from the unstrained structure and magnetic order, so another form may come lower under strain. Dipoles come from the stress less the perfect supercell's, averaged over the defect's own symmetry.", "known_error": "This kind missed its check against measurements. The main methods missed five measured migration volumes, all small and four of them in metals, by 93% of their mean size on average, and one in its sign. PBEsol came within 15% on average of ten activation volumes of diffusion in Cu, Ag, Au and Al, but those are mostly the vacancy's formation. Five interstitials' anisotropies at rest in bcc metals came within 4% on average, though four were measured only as one range. No compound or saddle's anisotropy was checked. The k-mesh suits the barrier and the migration volume, in which its error mostly cancels, but is coarse for each state's own relaxation volume and dipole. ", "definitions": "Strain and stress are positive in tension. The conventional cell's a lies along x and its b in the plane of x and y, and tensors are listed as xx, yy, zz, yz, xz and xy. The elastic dipole is minus the formation energy's slope in the strain, with the atoms' chemical potentials fixed. The relaxation volume is that energy's slope in the pressure, where 1 Å³ is 6.24 meV/GPa. It's the crystal's change of volume at a fixed number of sites. An atom's listed neighbours are only its nearest, and may leave out bonds that are over about a tenth longer. So these volumes and the series leave out the new site that a vacancy's atom may take elsewhere, which its formation volume and enthalpy would include. The barrier is the saddle's energy over the lowest form's, which needn't lie beside it, and leaves out the defect's formation. The migration dipole is the saddle's less the mean over the lowest form's orientations, and a positive migration volume means that pressure raises the barrier. Under biaxial strain the crystal is a film on the named plane with a free face, and under uniaxial stress a bar along the named direction with free sides, both by linear elasticity. Slopes are for the printed orientation under each equivalent plane or direction. The series takes at each sign the one that lowers the energy most, as if the defect could turn, and does so for the form and the saddle separately, so it gives the easiest copy of this hop, which needn't be enough for long-range travel. The barrier's slopes hold only while a strain splits the lowest form's orientations by less than kT.", "notes": ["PBEsol's C44 for niobium is about half the measured one.", "Another form lay within 0.15 eV of the lowest, and could fall below it under strain.", "The test that the saddle is of first order didn't settle."], "host_crystal": {"space_group": "Im-3m", "a_b_c_Å": {"PBEsol": [3.271, 3.271, 3.271], "r²SCAN": [3.303, 3.303, 3.303], "RPBE": [3.329, 3.329, 3.329]}, "volume_per_atom_Å3": {"PBEsol": 17.51, "r²SCAN": 18.02, "RPBE": 18.45}, "bulk_modulus_GPa": {"PBEsol": 182, "r²SCAN": 175, "RPBE": 163}, "elastic_constants_in_PBEsol_GPa": {"C11": 265, "C12": 141, "C44": 15}}, "lowest_form": {"structure_in_PBEsol": {"point_group_within_0.04_Å": "4mm", "in_words": "One W has 8 Nb at 2.77 to 2.78 Å, and lies on a site of Nb, which in the perfect crystal has 8 neighbours at a mean 2.83 Å. A site of Nb, which in the perfect crystal has 8 neighbours at a mean 2.83 Å, is empty, with 8 Nb at 2.70 to 2.71 Å from its middle.", "nearest_atoms_Å": ["W -1.66 0.00 0.00", "Nb 0.06 1.54 -1.54", "Nb 3.21 1.57 -1.57", "Nb 0.06 1.54 1.54", "Nb 3.21 1.57 1.57", "Nb 0.06 -1.54 -1.54", "Nb 0.06 -1.54 1.54", "Nb 3.21 -1.57 -1.57", "Nb 3.21 -1.57 1.57", "Nb -3.21 -1.62 -1.62", "Nb -3.21 -1.62 1.62", "Nb -3.21 1.62 -1.62", "Nb -3.21 1.62 1.62"]}, "Bader_charges_and_volumes_in_PBEsol": "W -0.90 e and 20.7 Å³", "elastic_dipole_eV": {"PBEsol": [-11.0, -11.3, -11.3, 0.0, 0.0, 0.0], "r²SCAN": [-11.0, -11.0, -11.0, 0.0, 0.0, 0.0], "RPBE": [-10.3, -10.4, -10.4, 0.0, 0.0, 0.0]}, "relaxation_volume_Å3": {"PBEsol": -9.8, "r²SCAN": -10.1, "RPBE": -10.2}}, "saddle": {"structure_in_PBEsol": {"point_group_within_0.04_Å": "-3m", "in_words": "One W lies between the sites, with 6 Nb at 2.77 Å. A site of Nb, which in the perfect crystal has 8 neighbours at a mean 2.83 Å, is empty, with 1 Nb at 2.53 Å and 6 Nb at 2.75 to 2.88 Å from its middle. A second has the same distances. The host's other largest moves are Nb by 0.30 Å and Nb by 0.30 Å.", "nearest_atoms_Å": ["W 0.00 0.00 0.00", "Nb -2.28 -2.28 2.28", "Nb 2.28 2.28 -2.28", "Nb -2.36 -2.36 -0.86", "Nb 2.36 -0.86 -2.36", "Nb 2.36 2.36 0.86", "Nb 0.86 -2.36 2.36", "Nb -0.86 2.36 -2.36", "Nb -2.36 0.86 2.36", "Nb 2.51 -0.83 0.83", "Nb -2.51 0.83 -0.83", "Nb -0.83 2.51 0.83", "Nb -0.83 -0.83 -2.51", "Nb 0.83 0.83 2.51", "Nb 0.83 -2.51 -0.83"]}, "Bader_charges_and_volumes_in_PBEsol": "W -0.63 e and 23.6 Å³", "elastic_dipole_eV": {"PBEsol": [-11.4, -11.4, -11.4, 2.3, 2.3, -2.3], "r²SCAN": [-11.6, -11.6, -11.6, 2.7, 2.7, -2.7], "RPBE": [-10.2, -10.2, -10.2, 2.1, 2.1, -2.1]}, "relaxation_volume_Å3": {"PBEsol": -10.0, "r²SCAN": -10.6, "RPBE": -10.1}}, "hop": {"largest_moves_between_its_ends": "W by (1.7, 1.7, -1.7) Å", "barrier_eV": {"PBEsol": 1.3, "r²SCAN": 1.37, "RPBE": 1.29}, "migration_dipole_eV": {"PBEsol": [-0.2, -0.2, -0.2, 2.3, 2.3, -2.3], "r²SCAN": [-0.6, -0.6, -0.6, 2.7, 2.7, -2.7], "RPBE": [0.1, 0.1, 0.1, 2.1, 2.1, -2.1]}, "migration_volume_Å3": {"PBEsol": -0.2, "r²SCAN": -0.5, "RPBE": 0.1}, "slopes_of_the_barrier": {"meV_per_%_of_biaxial_strain": {"(1 1 0), (1 0 -1), (0 1 -1)": {"PBEsol": -58, "r²SCAN": -66, "RPBE": -53}, "(1 -1 0), (1 0 1), (0 1 1)": {"PBEsol": 60, "r²SCAN": 71, "RPBE": 52}}, "meV_per_%_of_strain_under_uniaxial_stress": {"[1 0 0], [0 1 0], [0 0 1]": {"PBEsol": 1, "r²SCAN": 2, "RPBE": 0}}}, "classical_rates_with_an_assumed_prefactor_of_1e13_per_s": {"at_400_°C": {"log10_of_hops_per_s": {"PBEsol": 3.3, "r²SCAN": 2.8, "RPBE": 3.3}, "factor_at_1_GPa_of_pressure": {"PBEsol": 1.0, "r²SCAN": 1.1, "RPBE": 0.99}, "range_of_the_methods_in_decades": 0.6}}}, "agreement_of_the_methods": "Each of the defect's volumes and slopes has 3 methods. Of the 5 that aren't close to zero, they differ on the sign of 1 (the migration volume), and their range is a median 19% of the largest size.", "series_in_PBEsol": {"hydrostatic_pressure": {"volume_change_%": [-1.5, 0.0, 1.5], "pressure_GPa": [2.82, 0.0, -2.65], "lowest_form": {"mean_distance_from_W_to_its_8_nearest_Nb_Å": [2.764, 2.776, 2.788], "mean_distance_from_an_empty_site_of_Nb_to_its_neighbours_Å": [2.686, 2.704, 2.723]}, "saddle": {"mean_distance_from_W_to_its_6_nearest_Nb_Å": [2.758, 2.77, 2.783], "mean_distance_from_an_empty_site_of_Nb_to_its_neighbours_less_any_that_has_left_its_site_Å": [2.76, 2.776, 2.792]}, "barrier_eV": [1.294, 1.297, 1.3]}, "biaxial_strain_on_(1 1 0)_unless_another_is_named": {"strain_%": [-2.0, -1.0, 0.0, 1.0, 2.0], "stress_GPa": [-2.98, -1.47, 0.0, 1.09, 1.8], "volume_change_per_unit_strain": 0.49, "lowest_form": {"plane": ["(1 1 0)", "(1 1 0)", null, "(0 1 -1)", "(0 1 -1)"], "mean_distance_from_W_to_its_8_nearest_Nb_Å": [2.771, 2.773, 2.776, 2.781, 2.786], "mean_distance_from_an_empty_site_of_Nb_to_its_neighbours_Å": [2.692, 2.698, 2.704, 2.711, 2.719]}, "saddle": {"plane": ["(1 -1 0)", "(1 -1 0)", null, "(1 1 0)", "(1 1 0)"], "mean_distance_from_W_to_its_6_nearest_Nb_Å": [2.772, 2.771, 2.77, 2.779, 2.782], "mean_distance_from_an_empty_site_of_Nb_to_its_neighbours_less_any_that_has_left_its_site_Å": [2.768, 2.773, 2.776, 2.782, 2.787]}, "barrier_eV": [1.2, 1.238, 1.297, 1.241, 1.221]}, "uniaxial_stress_along_[1 0 0]_unless_another_is_named": {"strain_%": [-1.0, 0.0, 1.0], "stress_GPa": [-1.64, 0.0, 1.69], "volume_change_per_unit_strain": 0.3, "lowest_form": {"direction": ["[0 1 0]", null, "[1 0 0]"], "mean_distance_from_W_to_its_8_nearest_Nb_Å": [2.774, 2.776, 2.779], "mean_distance_from_an_empty_site_of_Nb_to_its_neighbours_Å": [2.701, 2.704, 2.709]}, "saddle": {"mean_distance_from_W_to_its_6_nearest_Nb_Å": [2.768, 2.77, 2.775], "mean_distance_from_an_empty_site_of_Nb_to_its_neighbours_less_any_that_has_left_its_site_Å": [2.772, 2.776, 2.778]}, "barrier_eV": [1.284, 1.297, 1.286]}}, "run_times": ["PBEsol relaxation and search for lower states of the perfect supercell, in the DFT code (128 atoms): 72 s on 32 vCPUs (AMD EPYC).", "PBEsol relaxation and search for lower states, in the DFT code (127 atoms): 422 s on 32 vCPUs (Intel Xeon).", "PBEsol relaxations and searches for lower states under strain of the perfect supercell, in the DFT code, 6 runs (128 atoms): 153 to 750 s each on 32 vCPUs (AMD EPYC, AMD EPYC 9755, Intel Xeon).", "PBEsol relaxations and searches for lower states under strain, in the DFT code, 3 runs (127 atoms): 1,050 to 4,918 s each on 32 vCPUs (AMD EPYC, Intel Xeon).", "PBEsol saddle search, in the DFT code (127 atoms): 1,461 s on 32 vCPUs (Intel Xeon).", "PBEsol saddle search and search for lower states, in the DFT code (127 atoms): 518 s on 32 vCPUs (Intel Xeon).", "PBEsol saddle searches and searches for lower states under strain, in the DFT code, 3 runs (127 atoms): 652 to 2,472 s each on 32 vCPUs (AMD EPYC, Intel Xeon).", "r²SCAN relaxation and search for lower states of the perfect supercell, in the DFT code (128 atoms): 108 s on 32 vCPUs (Intel Xeon).", "r²SCAN relaxation and search for lower states, in the DFT code (127 atoms): 1,461 s on 32 vCPUs (Intel Xeon).", "r²SCAN saddle search and search for lower states, in the DFT code (127 atoms): 623 s on 32 vCPUs (Intel Xeon).", "RPBE relaxation and search for lower states of the perfect supercell, in the DFT code (128 atoms): 79 s on 32 vCPUs (AMD EPYC).", "RPBE relaxation and search for lower states, in the DFT code (127 atoms): 337 s on 32 vCPUs (AMD EPYC).", "RPBE saddle search and search for lower states, in the DFT code (127 atoms): 461 s on 32 vCPUs (Intel Xeon)."]}